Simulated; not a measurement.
{"material": "Rh(111) on TiO₂(101) (anatase structure)", "family": "metal films on oxides and halides", "design": {"metal": "Rh(111)", "substrate": "anatase(101)"}, "interface": "Rh(111) on TiO₂(101) (anatase structure)", "metal_structure": "fcc", "model": "A clean film on a clean face, at 0 K. It is strained to a common cell with at least six of its atoms to a layer, and never to a smaller one or a multiple of that, even where the two lattices match, so it usually meets the face at many different sites. The work of adhesion is the work to part them, or twice the metal's surface energy if that is less. The contact angle follows from it by the Young–Dupré equation.", "method": "r²SCAN+rVV10 with PAW at 450 eV, in the DFT code. The learned potential PET-MAD searched for the face's reconstruction and the film's placing, and DFT relaxed the lowest that it found, with the ceramic's lower half held and the film's outer layers rigid. There is no dipole correction. Each material's crystal and surface energy, and an insulator's band edges, were calculated once beforehand, and aren't among this design's timed runs.", "check_against_measurements": {"summary": "The work of adhesion was compared with published wetting, mostly read at second hand (Harding 1970, Ogino 1973, Li 1992, Gladkikh 2015, and others). Nearly all is of liquid drops, whose works were divided by 0.78, the median ratio of the liquids' measured tensions to the calculated surface energies. On 46 pairs, changes were 0.73 J/m² off, against 0.84 for predicting none, but changes of substrate alone were no better than predicting none, and Fe, Co and Ni on silica came out about 1 J/m² too low. So the least change is supported only for a change of metal. A single contact angle, fitted to all pairs, does better, at 0.60. Pairs that reacted in the laboratory were left out, though some are allowed here, such as Ti on MgO. The angle was not scored, and the height and the barrier are unchecked. Three pairs that were found later, on Y₂O₃ and BaTiO₃, were missed by 0.4 to 0.6 J/m², and leave those figures nearly as they are. Only 16 of the listed crystals were compared, so the rest are unchecked, as are films of Sb, Bi and compounds.", "properties": {"work of adhesion": {"bar": "missed, with an error in a change of 0.73 J/m² where at most 0.45 was allowed, and 73% of signs right where 80% were needed", "least_change_taken_as_resolved": "0.8 J/m²"}}, "failed": {"a work of adhesion's change between two substrates": "an error in a change of 0.68 J/m², against a bar of 0.45 and 0.60 for predicting no change"}}, "warnings": ["A barrier below about 1 eV may be no barrier at all, since r²SCAN's Fermi level stops near its own conduction edge, which lies up to 0.8 eV below HSE06's.", "There is no Hubbard U, and no spin unless the metal is a magnet, so electrons that pass to the oxide's cations are poorly described."], "work_of_adhesion_J_per_m2": 1.16, "work_to_part_J_per_m2": 1.16, "work_to_part_before_sides_relax_J_per_m2": 1.65, "work_to_part_by_PET_MAD_J_per_m2": 0.69, "given_back_as_sides_relax_J_per_m2": {"film": 0.04, "ceramic": 0.44}, "contact_angle_degrees": 124, "metal_surface_energy_J_per_m2": 2.67, "ceramic_surface_energy_mean_of_both_faces_J_per_m2": 0.91, "first_layer_above_highest_ceramic_atom_angstrom": 1.87, "first_layer_to_nearest_ceramic_atom": {"Rh–O": {"least_angstrom": 2.02, "mean_angstrom": 2.47, "film_atoms": 12, "film_atoms_near_the_least": 4, "near_means_within_angstrom": 0.35}, "Rh–Ti": {"least_angstrom": 2.42, "mean_angstrom": 3.12, "film_atoms": 12, "film_atoms_near_the_least": 1, "near_means_within_angstrom": 0.35}}, "in_the_top_angstrom_of_a_cell_of_the_bare_face": "2 O and 1 Ti", "area_angstrom2": 77.4, "film_principal_strains": [0.0274, 0.0101], "angle_as_laid_between_film_shortest_in_plane_bond_and_face_shortest_repeat_degrees": 9.1, "k_mesh": [5, 2, 1], "electron_barrier_with_HSE06_edges_eV": 0.42, "ceramic_HSE06_gap_on_its_mesh_eV": 3.67, "barrier_range_over_the_middle_atoms_eV": 0.32, "barrier_definition": "The bulk's HSE06 conduction edge, lined up on the electrostatic potential at the slab's middle atoms, less the slab's r²SCAN+rVV10 Fermi level. The range is the span of those atoms' line-ups. That span is between single sites of a thin, relaxed slab, and isn't the mean's error. In 173 test designs the innermost atoms alone moved the mean by at most about 0.25 eV.", "bulk_HSE06_and_r2SCAN_edges_seconds_on_16_CPUs": 140, "structure_relaxed_by_PET_MAD": {"cell_angstrom": [[-4.156, 3.543, 0.0], [-9.377, -10.629, 0.0], [0.0, 0.0, 28.752]], "elements": ["O", "O", "O", "O", "Ti", "Ti", "Ti", "Ti", "O", "O", "O", "O", "O", "O", "O", "O", "Ti", "Ti", "Ti", "Ti", "O", "O", "O", "O", "O", "O", "O", "O", "Ti", "Ti", "Ti", "Ti", "O", "O", "O", "O", "O", "O", "O", "O", "Ti", "Ti", "Ti", "Ti", "O", "O", "O", "O", "O", "O", "O", "O", "Ti", "Ti", "Ti", "Ti", "O", "O", "O", "O", "O", "O", "O", "O", "Ti", "Ti", "Ti", "Ti", "O", "O", "O", "O", "Rh", "Rh", "Rh", "Rh", "Rh", "Rh", "Rh", "Rh", "Rh", "Rh", "Rh", "Rh", "Rh", "Rh", "Rh", "Rh", "Rh", "Rh", "Rh", "Rh", "Rh", "Rh", "Rh", "Rh", "Rh", "Rh", "Rh", "Rh", "Rh", "Rh", "Rh", "Rh", "Rh", "Rh", "Rh", "Rh", "Rh", "Rh", "Rh", "Rh", "Rh", "Rh", "Rh", "Rh", "Rh", "Rh", "Rh", "Rh"], "positions_angstrom": [[-8.068, -5.076, 5.5], [-6.762, -1.533, 5.5], [-9.373, -8.618, 5.5], [-5.457, 2.01, 5.5], [-9.578, -4.518, 6.312], [-4.117, -4.518, 6.312], [-10.883, -8.061, 6.312], [-2.812, -0.976, 6.312], [-10.72, -6.11, 6.119], [-9.415, -2.567, 6.119], [-2.648, 0.976, 6.119], [-3.954, -2.567, 6.119], [-7.262, -7.383, 6.902], [-5.957, -3.84, 6.902], [-12.723, -7.383, 6.902], [-4.652, -0.298, 6.902], [-8.262, -9.027, 6.95], [-6.956, -5.484, 6.95], [-4.346, 1.602, 6.95], [-5.651, -1.941, 6.95], [-8.734, -4.829, 7.853], [-7.429, -1.286, 7.853], [-10.04, -8.372, 7.853], [-1.968, -1.286, 7.853], [-12.087, -5.606, 8.957], [-6.627, -5.606, 8.957], [-4.016, 1.48, 8.957], [-5.321, -2.063, 8.957], [-8.311, -4.986, 9.723], [-7.006, -1.443, 9.723], [-9.616, -8.528, 9.723], [-1.545, -1.443, 9.723], [-9.312, -6.629, 9.87], [-8.007, -3.086, 9.87], [-1.241, 0.457, 9.87], [-6.702, 0.457, 9.87], [-10.06, -4.341, 10.456], [-4.6, -4.338, 10.421], [-11.373, -7.88, 10.413], [-3.294, -0.798, 10.426], [-11.09, -5.978, 10.528], [-5.623, -5.974, 10.506], [-3.008, 1.112, 10.498], [-4.326, -2.431, 10.507], [-8.611, -8.893, 11.325], [-7.295, -5.336, 11.318], [-4.673, 1.722, 11.336], [-5.993, -1.83, 11.333], [-10.74, -6.165, 12.51], [-9.397, -2.527, 12.478], [-2.561, 0.97, 12.458], [-3.912, -2.575, 12.473], [-8.283, -8.991, 13.264], [-7.034, -5.445, 13.253], [-4.319, 1.581, 13.26], [-5.649, -1.944, 13.286], [-8.073, -7.058, 13.305], [-6.715, -3.538, 13.383], [-13.395, -7.138, 13.389], [-5.382, -0.04, 13.314], [-8.726, -4.795, 14.107], [-7.386, -1.279, 14.138], [-10.005, -8.405, 14.152], [-1.844, -1.334, 14.15], [-9.789, -6.436, 14.102], [-8.515, -2.862, 14.036], [-1.667, 0.6, 14.013], [-2.979, -2.911, 14.018], [-11.384, -5.637, 14.814], [-6.025, -5.868, 14.799], [-3.324, 1.06, 14.793], [-4.585, -2.278, 14.821], [-8.859, -4.068, 16.776], [-10.942, -2.276, 16.73], [-11.508, -4.955, 16.756], [-12.015, -7.557, 16.827], [-13.57, -3.159, 16.821], [-14.116, -5.79, 16.782], [-14.697, -8.427, 16.763], [-15.208, -11.08, 16.821], [-16.736, -6.633, 16.763], [-17.3, -9.325, 16.741], [-8.367, -1.37, 16.818], [-10.493, 0.416, 16.822], [-7.867, -2.865, 18.92], [-9.932, -1.089, 18.931], [-10.461, -3.769, 18.901], [-10.974, -6.404, 18.946], [-12.477, -1.986, 18.904], [-13.024, -4.627, 18.943], [-13.622, -7.272, 18.905], [-14.137, -9.922, 18.927], [-15.677, -5.503, 18.932], [-16.242, -8.144, 18.864], [-16.722, -10.787, 18.921], [-18.816, -9.039, 18.965], [-6.815, -1.674, 21.065], [-8.893, 0.098, 21.065], [-9.417, -2.56, 21.065], [-9.941, -5.217, 21.065], [-11.495, -0.788, 21.065], [-12.018, -3.445, 21.065], [-12.542, -6.102, 21.065], [-13.066, -8.76, 21.065], [-14.62, -4.331, 21.065], [-15.144, -6.988, 21.065], [-15.668, -9.645, 21.065], [-17.746, -7.874, 21.065], [-8.899, -4.036, 23.252], [-10.977, -2.264, 23.252], [-11.501, -4.921, 23.252], [-12.024, -7.578, 23.252], [-13.578, -3.15, 23.252], [-14.102, -5.807, 23.252], [-14.626, -8.464, 23.252], [-15.15, -11.121, 23.252], [-16.704, -6.693, 23.252], [-17.228, -9.35, 23.252], [-8.375, -1.378, 23.252], [-10.453, 0.393, 23.252]]}, "structure_relaxed_by_DFT": {"cell_angstrom": [[-4.156, 3.543, 0.0], [-9.377, -10.629, 0.0], [0.0, 0.0, 28.752]], "elements": ["O", "O", "O", "O", "Ti", "Ti", "Ti", "Ti", "O", "O", "O", "O", "O", "O", "O", "O", "Ti", "Ti", "Ti", "Ti", "O", "O", "O", "O", "O", "O", "O", "O", "Ti", "Ti", "Ti", "Ti", "O", "O", "O", "O", "O", "O", "O", "O", "Ti", "Ti", "Ti", "Ti", "O", "O", "O", "O", "O", "O", "O", "O", "Ti", "Ti", "Ti", "Ti", "O", "O", "O", "O", "O", "O", "O", "O", "Ti", "Ti", "Ti", "Ti", "O", "O", "O", "O", "Rh", "Rh", "Rh", "Rh", "Rh", "Rh", "Rh", "Rh", "Rh", "Rh", "Rh", "Rh", "Rh", "Rh", "Rh", "Rh", "Rh", "Rh", "Rh", "Rh", "Rh", "Rh", "Rh", "Rh", "Rh", "Rh", "Rh", "Rh", "Rh", "Rh", "Rh", "Rh", "Rh", "Rh", "Rh", "Rh", "Rh", "Rh", "Rh", "Rh", "Rh", "Rh", "Rh", "Rh", "Rh", "Rh", "Rh", "Rh"], "positions_angstrom": [[-8.068, -5.076, 5.5], [-6.762, -1.533, 5.5], [-9.373, -8.618, 5.5], [-5.457, 2.01, 5.5], [-9.578, -4.518, 6.312], [-4.117, -4.518, 6.312], [-10.883, -8.061, 6.312], [-2.812, -0.976, 6.312], [-10.72, -6.11, 6.119], [-9.415, -2.567, 6.119], [-2.648, 0.976, 6.119], [-3.954, -2.567, 6.119], [-7.262, -7.383, 6.902], [-5.957, -3.84, 6.902], [-12.723, -7.383, 6.902], [-4.652, -0.298, 6.902], [-8.262, -9.027, 6.95], [-6.956, -5.484, 6.95], [-4.346, 1.602, 6.95], [-5.651, -1.941, 6.95], [-8.734, -4.829, 7.853], [-7.429, -1.286, 7.853], [-10.04, -8.372, 7.853], [-1.968, -1.286, 7.853], [-12.087, -5.606, 8.957], [-6.627, -5.606, 8.957], [-4.016, 1.48, 8.957], [-5.321, -2.063, 8.957], [-8.311, -4.986, 9.723], [-7.006, -1.443, 9.723], [-9.616, -8.528, 9.723], [-1.545, -1.443, 9.723], [-9.312, -6.629, 9.87], [-8.007, -3.086, 9.87], [-1.241, 0.457, 9.87], [-6.702, 0.457, 9.87], [-10.061, -4.338, 10.45], [-4.598, -4.336, 10.422], [-11.383, -7.883, 10.412], [-3.299, -0.801, 10.408], [-11.069, -5.989, 10.597], [-5.618, -5.982, 10.535], [-2.997, 1.112, 10.515], [-4.313, -2.435, 10.529], [-8.641, -8.877, 11.313], [-7.321, -5.334, 11.308], [-4.697, 1.71, 11.318], [-6.012, -1.827, 11.315], [-10.78, -6.155, 12.508], [-9.442, -2.521, 12.465], [-2.593, 0.942, 12.447], [-3.942, -2.535, 12.481], [-8.284, -9.006, 13.217], [-7.091, -5.452, 13.237], [-4.318, 1.558, 13.23], [-5.664, -1.94, 13.242], [-8.115, -7.066, 13.324], [-6.761, -3.517, 13.364], [-13.432, -7.162, 13.334], [-5.442, -0.032, 13.295], [-8.762, -4.776, 14.156], [-7.446, -1.256, 14.17], [-10.026, -8.462, 14.225], [-1.806, -1.365, 14.273], [-9.77, -6.467, 14.285], [-8.525, -2.859, 14.035], [-1.649, 0.569, 14.026], [-2.996, -2.914, 14.074], [-11.466, -5.706, 14.813], [-6.066, -5.846, 14.755], [-3.344, 1.025, 14.756], [-4.649, -2.261, 14.811], [-8.844, -4.067, 16.653], [-10.916, -2.276, 16.68], [-11.496, -4.942, 16.7], [-12.027, -7.542, 16.718], [-13.556, -3.155, 16.661], [-14.117, -5.762, 16.648], [-14.707, -8.429, 16.63], [-15.19, -11.088, 16.737], [-16.749, -6.618, 16.696], [-17.295, -9.33, 16.664], [-8.338, -1.385, 16.689], [-10.464, 0.41, 16.723], [-7.864, -2.87, 18.823], [-9.926, -1.088, 18.84], [-10.458, -3.763, 18.818], [-10.978, -6.399, 18.86], [-12.493, -1.981, 18.828], [-13.036, -4.627, 18.855], [-13.615, -7.261, 18.799], [-14.13, -9.914, 18.835], [-15.668, -5.49, 18.837], [-16.219, -8.151, 18.792], [-16.709, -10.797, 18.844], [-18.807, -9.047, 18.881], [-6.809, -1.675, 20.959], [-8.887, 0.096, 20.959], [-9.411, -2.561, 20.959], [-9.935, -5.218, 20.959], [-11.489, -0.79, 20.959], [-12.012, -3.447, 20.959], [-12.536, -6.104, 20.959], [-13.06, -8.761, 20.959], [-14.614, -4.332, 20.959], [-15.138, -6.99, 20.959], [-15.662, -9.647, 20.959], [-17.74, -7.875, 20.959], [-8.893, -4.037, 23.146], [-10.971, -2.266, 23.146], [-11.495, -4.923, 23.146], [-12.018, -7.58, 23.146], [-13.572, -3.152, 23.146], [-14.096, -5.809, 23.146], [-14.62, -8.466, 23.146], [-15.144, -11.123, 23.146], [-16.698, -6.694, 23.146], [-17.222, -9.352, 23.146], [-8.369, -1.38, 23.146], [-10.447, 0.391, 23.146]]}, "run_times": ["search of a film's placings with PET-MAD (120 atoms): 87 s on 16 vCPUs (AMD EPYC).", "r²SCAN+rVV10 relaxation of a slab, 5 runs (48 to 120 atoms): 85 to 404 s each on 16 vCPUs (AMD EPYC, Intel Xeon).", "r²SCAN+rVV10 levels of a slab (120 atoms): 183 s on 16 vCPUs (Intel Xeon)."]}